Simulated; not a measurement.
{"series": "on several surfaces: TaCl₅ binds at X–H and loses Cl as HCl", "what_changes": "the surface", "about": "These values are gathered from the members' own records, and the series may have further members that aren't given here. A pair of members is compared in the methods that have both. The methods disagree on it if two put it in opposite orders, each by more than any stated margin, and it's otherwise too close to tell if one is within that margin. Signs are counted likewise. A percentage is null where the mean size is within the margin. Agreement between methods doesn't show that they're right.", "quantities": [{"quantity": "the barrier from the lowest earlier minimum on the surface to the saddle, in eV"}, {"quantity": "the largest rise on the whole way from the reactants to the products, any desorption included, in eV", "methods_and_checks": ["Plane-wave PAW DFT on slabs in the DFT code, with no zero-point terms. A learned potential proposed the structures, r²SCAN+rVV10 converged them, and any other method is a single point on those. This sort of step missed our check against measurements. Against 4 measured apparent activation energies, of silanes with silica's OH and of water with Al–CH₃, with zero-point terms added, r²SCAN+rVV10 was off by 0.27 eV on average (31% of their mean size), and too low in 2. On the same structures the error was 0.26 eV (30%) in HSE06-D3(BJ), 0.28 eV (33%) in rev-vdW-DF2, 0.48 eV (56%) in RPBE. Of 5 differences over 0.3 eV between those cases, r²SCAN+rVV10 had the right sign in 3, and was off by 0.45 eV (55%) on average. One reference was measured in supercritical CO₂, and one is our slope through two measured rates. No barrier of a metal precursor, or on a nitride, was checked. As a rough test of energies, one molecule's ligand exchanges in r²SCAN+rVV10 released this share of a whole cycle's measured heat, which includes the film's condensation: 72% for Al₂O₃. RPBE has no dispersion term, so can put a state that dispersion binds, as it does a large adsorbed molecule, far too high. The methods' agreement is therefore also counted without it."], "members": [{"member": "amorphous HfO₂ with 6.7 OH per nm²", "note": "Only a later part of the step has a saddle."}, {"member": "amorphous Ta₂O₅ with 4.7 OH per nm²", "note": "Its own record lists a doubt. It lies at whichever site of one amorphous patch its own search chose, so a difference from another member can be that of their sites.", "r²SCAN+rVV10": 1.08, "HSE06-D3(BJ)": 1.02, "rev-vdW-DF2": 0.91, "RPBE": 0.41, "ωB97M-V": 1.0}, {"member": "hydroxylated hexagonal La₂O₃(0001), with 10.0 OH per nm²", "note": "Only a later part of the step has a saddle."}, {"member": "hydroxylated monoclinic HfO₂(-111), with 2.3 terminal OH and 2.3 bridging OH per nm²", "note": "Its own record lists a doubt. Its largest rise ends at a product far above its lowest.", "r²SCAN+rVV10": 1.81, "HSE06-D3(BJ)": 1.92, "rev-vdW-DF2": 1.64, "RPBE": 1.24, "ωB97M-V": 1.81}, {"member": "hydroxylated monoclinic HfO₂(001), with 7.6 bridging OH per nm²", "note": "Its own record lists a doubt.", "r²SCAN+rVV10": 0.69, "HSE06-D3(BJ)": 0.76, "rev-vdW-DF2": 0.67, "RPBE": 0.99, "ωB97M-V": 0.85}, {"member": "hydroxylated monoclinic ZrO₂(-111), with 4.5 bridging OH per nm²", "note": "Its own record lists a doubt. ", "r²SCAN+rVV10": 1.13, "HSE06-D3(BJ)": 1.19, "rev-vdW-DF2": 0.99, "RPBE": 0.72, "ωB97M-V": 1.06}, {"member": "hydroxylated α-Al₂O₃(0001), with 15.3 bridging OH per nm²", "note": "Its own record lists a doubt. Its largest rise ends at a product far above its lowest. Its barrier is out of a deeper well, in which a bond has already changed.", "r²SCAN+rVV10": 0.94, "HSE06-D3(BJ)": 0.9, "rev-vdW-DF2": 0.89, "RPBE": 0.6, "ωB97M-V": 0.92}, {"member": "α-cristobalite SiO₂(101) with 4.9 single silanols per nm²", "r²SCAN+rVV10": 0.64, "HSE06-D3(BJ)": 0.56, "rev-vdW-DF2": 0.5, "RPBE": 0.77, "ωB97M-V": 0.57}, {"member": "β-Si₃N₄(0001) with 6.0 NH₂ and 6.0 NH per nm²", "note": "No path was found."}, {"member": "θ-TaN(0001), with a full layer of NH in the places of the next N", "note": "Only a later part of the step has a saddle."}], "agreement": {"margin": 0.03, "all methods but RPBE": {"on_each_member's_sign": {"agree": 6, "disagree": 0}, "on_each_pair's_order": {"agree": 14, "disagree": 0, "too_close_to_tell": 1}}, "all methods": {"on_each_member's_sign": {"agree": 6, "disagree": 0}, "on_each_pair's_order": {"agree": 8, "disagree": 7}}, "HSE06-D3(BJ) against r²SCAN+rVV10": {"on_each_member's_sign": {"agree": 6, "disagree": 0}, "on_each_pair's_order": {"agree": 15, "disagree": 0}, "mean_difference": 0.01, "mean_absolute_difference_as_percent_of_the_mean_size": 6.7, "mean_absolute_difference_in_changes_between_members_as_percent_of_their_mean_size": 19.7}, "rev-vdW-DF2 against r²SCAN+rVV10": {"on_each_member's_sign": {"agree": 6, "disagree": 0}, "on_each_pair's_order": {"agree": 14, "disagree": 0, "too_close_to_tell": 1}, "mean_difference": -0.115, "mean_absolute_difference_as_percent_of_the_mean_size": 11.0, "mean_absolute_difference_in_changes_between_members_as_percent_of_their_mean_size": 15.2}, "ωB97M-V against r²SCAN+rVV10": {"on_each_member's_sign": {"agree": 6, "disagree": 0}, "on_each_pair's_order": {"agree": 15, "disagree": 0}, "mean_difference": -0.0133, "mean_absolute_difference_as_percent_of_the_mean_size": 6.4, "mean_absolute_difference_in_changes_between_members_as_percent_of_their_mean_size": 20.0}, "RPBE against r²SCAN+rVV10": {"on_each_member's_sign": {"agree": 6, "disagree": 0}, "on_each_pair's_order": {"agree": 8, "disagree": 7}, "mean_difference": -0.26, "mean_absolute_difference_as_percent_of_the_mean_size": 38.5, "mean_absolute_difference_in_changes_between_members_as_percent_of_their_mean_size": 96.0}}}, {"quantity": "the saddle's energy from the gas, in eV"}, {"quantity": "the adsorption energy, in eV", "methods_and_checks": ["Plane-wave PAW DFT on slabs in the DFT code, with no zero-point terms. A learned potential proposed the structures, r²SCAN+rVV10 converged them, and any other method is a single point on those. This sort of step missed our check against measurements. Against 4 measured apparent activation energies, of silanes with silica's OH and of water with Al–CH₃, with zero-point terms added, r²SCAN+rVV10 was off by 0.27 eV on average (31% of their mean size), and too low in 2. On the same structures the error was 0.26 eV (30%) in HSE06-D3(BJ), 0.28 eV (33%) in rev-vdW-DF2, 0.48 eV (56%) in RPBE. Of 5 differences over 0.3 eV between those cases, r²SCAN+rVV10 had the right sign in 3, and was off by 0.45 eV (55%) on average. One reference was measured in supercritical CO₂, and one is our slope through two measured rates. No barrier of a metal precursor, or on a nitride, was checked. As a rough test of energies, one molecule's ligand exchanges in r²SCAN+rVV10 released this share of a whole cycle's measured heat, which includes the film's condensation: 72% for Al₂O₃. RPBE has no dispersion term, so can put a state that dispersion binds, as it does a large adsorbed molecule, far too high. The methods' agreement is therefore also counted without it."], "members": [{"member": "amorphous HfO₂ with 6.7 OH per nm²", "note": "Its own record lists a doubt. In its adsorbed state a bond of the surface's own has already changed. Its path starts with one bond already parted, for which no saddle was located. It lies at whichever site of one amorphous patch its own search chose, so a difference from another member can be that of their sites.", "r²SCAN+rVV10": -2.39, "HSE06-D3(BJ)": -2.63, "rev-vdW-DF2": -1.97, "RPBE": -0.4, "ωB97M-V": -2.44}, {"member": "amorphous Ta₂O₅ with 4.7 OH per nm²", "note": "Its own record lists a doubt. In its adsorbed state a bond of the surface's own has already changed. It lies at whichever site of one amorphous patch its own search chose, so a difference from another member can be that of their sites.", "r²SCAN+rVV10": -2.54, "HSE06-D3(BJ)": -2.77, "rev-vdW-DF2": -2.26, "RPBE": -1.17, "ωB97M-V": -2.61}, {"member": "hydroxylated hexagonal La₂O₃(0001), with 10.0 OH per nm²", "note": "Its own record lists a doubt. In its adsorbed state a bond of the surface's own has already changed. Its path starts with one bond already parted, for which no saddle was located. Its path starts with a bond already parted, so its barrier may be only a later part's. Its largest rise ends at a product far above its lowest.", "r²SCAN+rVV10": -4.1, "HSE06-D3(BJ)": -4.46, "rev-vdW-DF2": -3.58, "RPBE": -2.04, "ωB97M-V": -4.36}, {"member": "hydroxylated monoclinic HfO₂(-111), with 2.3 terminal OH and 2.3 bridging OH per nm²", "note": "Its own record lists a doubt. In its adsorbed state a bond of the surface's own has already changed. Its largest rise ends at a product far above its lowest.", "r²SCAN+rVV10": -3.07, "HSE06-D3(BJ)": -3.38, "rev-vdW-DF2": -2.61, "RPBE": -1.08, "ωB97M-V": -3.26}, {"member": "hydroxylated monoclinic HfO₂(001), with 7.6 bridging OH per nm²", "note": "Its own record lists a doubt.", "r²SCAN+rVV10": -2.28, "HSE06-D3(BJ)": -2.58, "rev-vdW-DF2": -1.84, "RPBE": 0.08, "ωB97M-V": -2.56}, {"member": "hydroxylated monoclinic ZrO₂(-111), with 4.5 bridging OH per nm²", "note": "Its own record lists a doubt. In its adsorbed state a bond of the surface's own has already changed. ", "r²SCAN+rVV10": -2.7, "HSE06-D3(BJ)": -3.05, "rev-vdW-DF2": -2.34, "RPBE": -0.91, "ωB97M-V": -2.81}, {"member": "hydroxylated α-Al₂O₃(0001), with 15.3 bridging OH per nm²", "note": "Its own record lists a doubt. In its adsorbed state a bond of the surface's own has already changed. Its largest rise ends at a product far above its lowest. Its barrier is out of a deeper well, in which a bond has already changed.", "r²SCAN+rVV10": -1.41, "HSE06-D3(BJ)": -1.66, "rev-vdW-DF2": -1.27, "RPBE": -0.01, "ωB97M-V": -1.45}, {"member": "α-cristobalite SiO₂(101) with 4.9 single silanols per nm²", "r²SCAN+rVV10": -1.15, "HSE06-D3(BJ)": -1.22, "rev-vdW-DF2": -0.94, "RPBE": 0.19, "ωB97M-V": -1.2}, {"member": "β-Si₃N₄(0001) with 6.0 NH₂ and 6.0 NH per nm²", "note": "Its own record lists a doubt.", "r²SCAN+rVV10": -1.56, "HSE06-D3(BJ)": -1.77, "rev-vdW-DF2": -1.34, "RPBE": -0.06, "ωB97M-V": -1.63}, {"member": "θ-TaN(0001), with a full layer of NH in the places of the next N", "note": "Its own record lists a doubt. Its path starts with one bond already parted, for which no saddle was located. Its largest rise ends at a product far above its lowest. The program warned of one of its states in rev-vdW-DF2 and RPBE.", "r²SCAN+rVV10": -1.02, "rev-vdW-DF2": -0.73}]}, {"quantity": "the reaction energy, in eV", "methods_and_checks": ["Plane-wave PAW DFT on slabs in the DFT code, with no zero-point terms. A learned potential proposed the structures, r²SCAN+rVV10 converged them, and any other method is a single point on those. This sort of step missed our check against measurements. Against 4 measured apparent activation energies, of silanes with silica's OH and of water with Al–CH₃, with zero-point terms added, r²SCAN+rVV10 was off by 0.27 eV on average (31% of their mean size), and too low in 2. On the same structures the error was 0.26 eV (30%) in HSE06-D3(BJ), 0.28 eV (33%) in rev-vdW-DF2, 0.48 eV (56%) in RPBE. Of 5 differences over 0.3 eV between those cases, r²SCAN+rVV10 had the right sign in 3, and was off by 0.45 eV (55%) on average. One reference was measured in supercritical CO₂, and one is our slope through two measured rates. No barrier of a metal precursor, or on a nitride, was checked. As a rough test of energies, one molecule's ligand exchanges in r²SCAN+rVV10 released this share of a whole cycle's measured heat, which includes the film's condensation: 72% for Al₂O₃. RPBE has no dispersion term, so can put a state that dispersion binds, as it does a large adsorbed molecule, far too high. The methods' agreement is therefore also counted without it."], "members": [{"member": "amorphous HfO₂ with 6.7 OH per nm²", "note": "Its own record lists a doubt. In RPBE another of its products lies lower. It lies at whichever site of one amorphous patch its own search chose, so a difference from another member can be that of their sites.", "r²SCAN+rVV10": -2.2, "HSE06-D3(BJ)": -2.42, "rev-vdW-DF2": -1.85, "RPBE": -0.75, "ωB97M-V": -2.4}, {"member": "amorphous Ta₂O₅ with 4.7 OH per nm²", "note": "Its own record lists a doubt. It lies at whichever site of one amorphous patch its own search chose, so a difference from another member can be that of their sites.", "r²SCAN+rVV10": -1.46, "HSE06-D3(BJ)": -1.75, "rev-vdW-DF2": -1.35, "RPBE": -0.85, "ωB97M-V": -1.61}, {"member": "hydroxylated hexagonal La₂O₃(0001), with 10.0 OH per nm²", "note": "Its own record lists a doubt. Its path starts with a bond already parted, so its barrier may be only a later part's. Its largest rise ends at a product far above its lowest.", "r²SCAN+rVV10": -3.34, "HSE06-D3(BJ)": -3.76, "rev-vdW-DF2": -2.99, "RPBE": -1.75, "ωB97M-V": -3.51}, {"member": "hydroxylated monoclinic HfO₂(-111), with 2.3 terminal OH and 2.3 bridging OH per nm²", "note": "Its value was withheld."}, {"member": "hydroxylated monoclinic HfO₂(001), with 7.6 bridging OH per nm²", "note": "Its own record lists a doubt.", "r²SCAN+rVV10": -1.95, "HSE06-D3(BJ)": -2.25, "rev-vdW-DF2": -1.63, "RPBE": -0.39, "ωB97M-V": -2.21}, {"member": "hydroxylated monoclinic ZrO₂(-111), with 4.5 bridging OH per nm²", "note": "Its own record lists a doubt. In RPBE another of its products lies lower. ", "r²SCAN+rVV10": -2.63, "HSE06-D3(BJ)": -3.02, "rev-vdW-DF2": -2.23, "RPBE": -0.82, "ωB97M-V": -2.92}, {"member": "hydroxylated α-Al₂O₃(0001), with 15.3 bridging OH per nm²", "note": "Its own record lists a doubt. Its largest rise ends at a product far above its lowest. Its barrier is out of a deeper well, in which a bond has already changed.", "r²SCAN+rVV10": -1.62, "HSE06-D3(BJ)": -1.97, "rev-vdW-DF2": -1.45, "RPBE": -0.07, "ωB97M-V": -1.88}, {"member": "α-cristobalite SiO₂(101) with 4.9 single silanols per nm²", "note": "In RPBE another of its products lies lower.", "r²SCAN+rVV10": -0.64, "HSE06-D3(BJ)": -0.71, "rev-vdW-DF2": -0.49, "RPBE": 0.38, "ωB97M-V": -0.75}, {"member": "β-Si₃N₄(0001) with 6.0 NH₂ and 6.0 NH per nm²", "note": "Its own record lists a doubt.", "r²SCAN+rVV10": -0.95, "HSE06-D3(BJ)": -1.3, "rev-vdW-DF2": -0.84, "RPBE": 0.01, "ωB97M-V": -1.13}, {"member": "θ-TaN(0001), with a full layer of NH in the places of the next N", "note": "Its own record lists a doubt. Its largest rise ends at a product far above its lowest.", "r²SCAN+rVV10": -1.22, "rev-vdW-DF2": -0.84}]}]}